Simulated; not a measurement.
{"formula": "HfI2Br2", "space_group": "P2/c", "property": "effective masses", "method": {"name": "r²SCAN+rVV10 without spin–orbit coupling or phonons, as the bare bands' conductivity masses, averaged over each edge's carriers at 300 K", "program": "The DFT code and BoltzTraP2 26.3.1"}, "notes": ["A carrier's mass is the harmonic mean over directions.", "The distance to the next band is the least at one k-point, among the states within 0.1 eV of the edge.", "Spin–orbit coupling on its heavy atoms can change the masses markedly.", "Coordinates of k are in the reciprocal axes of the conventional cell.", "The remaining notes are on the crystal's structure and ground state.", "The gap of a halide in r²SCAN+rVV10 is typically 25 to 35% too narrow, by our tests.", "With spin–orbit coupling a gap in r²SCAN+rVV10 is usually too narrow, so it needn't be nearer the real one than the gap without."], "caution": "Some of these results are doubtful; see the notes after them.", "structure": {"cell": {"a": 7.054, "b": 7.872, "c": 6.963, "beta": 109.5}, "sites": [["Hf", "2e", 0, 0.1682, 0.25], ["I", "4g", 0.2402, 0.1223, 0.9956], ["Br", "4g", 0.2442, 0.3691, 0.4738]], "relaxed_in": "r²SCAN+rVV10", "starting_structure": "a calculated one, made by putting other elements into a structure from the Materials Project or the Crystallography Open Database and relaxing it with the learned potential PET-OMat"}, "values": {"electron_mass_mₑ": 3.1, "electron_masses_by_direction_mₑ": {"along c": 1.5, "normal to the bc plane": 5.5, "along b": 8.4}, "electron_density_of_states_mass_mₑ": 6.6, "effective_density_of_conduction_states_at_300_K_per_cm3": 4.3e+20, "conduction_bottom_at": "near k = (0.36, 0.11, −0.53)", "distance_to_the_next_conduction_band_eV": 0.0, "hole_mass_mₑ": 0.89, "hole_masses_by_direction_mₑ": {"at 7° from [101]": 0.39, "at 7° from [10−1]": 1.3, "along b": 47}, "hole_density_of_states_mass_mₑ": 1.8, "effective_density_of_valence_states_at_300_K_per_cm3": 6.3e+19, "valence_top_at": "Γ", "distance_to_the_next_valence_band_eV": 0.27}, "ground_state": {"method": "r²SCAN+rVV10", "program": "dft", "energy_above_hull_meV_per_atom": 8, "magnetic_order": "none"}, "notes_on_the_results": {"on_the_method": {"known_error": "We have no test on bands as narrow as its electrons', whose masses depend strongly on the functional, and whose real carriers often hop as small polarons, while in our tests the holes' masses of nine semiconductors were 13% off HSE06's."}}, "run_times": {"this_property": ["r²SCAN+rVV10 single point with band energies, 6 runs (10 atoms, 36 k-points): from 7 s (bands at 50 k-points) to 35 s (bands at 320 k-points) on 16 vCPUs, summing to 2.0 min.", "r²SCAN+rVV10 single point with band energies (10 atoms, 36 k-points, bands at 1 k-point): 12 s on 4 vCPUs (Intel Xeon).", "BoltzTraP2, band interpolation and Boltzmann transport (10 atoms, 7 bands, 820 irreducible k-points): 25 s on 4 vCPUs (Intel Xeon).", "Together these used 34 vCPU-minutes."]}}